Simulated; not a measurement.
{"formula": "BaGaN", "space_group": "Cm", "property": "band gap", "method": {"name": "HSE06, without phonons or spin–orbit coupling", "program": "dft", "known_error": "In our tests HSE06 left no gap in two magnets that are measured to have one of about 1 eV or more."}, "notes": ["The calculation keeps the crystal's symmetry, so it could miss a gap that needs orbitals or charges to order, or atoms to pair."], "caution": "The crystal's structure or ground state is in some doubt; see the notes after the results.", "values": {"band_gap_eV": 0.0, "sizes_of_the_largest_moments_within_atomic_spheres_μB": {"N": 0.26}}, "structure": {"cell": {"a": 7.561, "b": 4.308, "c": 8.878, "beta": 95.16}, "sites": [["Ba", "2a", 0, 0, 0], ["Ba", "2a", 0.0625, 0, 0.583], ["Ga", "2a", 0.363, 0, 0.2964], ["Ga", "2a", 0.6963, 0, 0.2969], ["N", "2a", 0.2986, 0, 0.8493], ["N", "2a", 0.4195, 0, 0.7629]], "relaxed_in": "r²SCAN", "starting_structure": "a calculated one from the Alexandria database"}, "ground_state": {"method": "r²SCAN", "program": "dft", "energy_above_hull_meV_per_atom": 120, "band_gap_eV": 0.0, "magnetic_order": "antiferromagnetic"}, "notes_on_the_results": {"notes": ["The remaining notes are on the crystal's structure and ground state.", "Another structure of this formula, one from Alexandria in space group C2/m, lies 66 meV per atom below the crystal.", "Only some starts reach its moments, and DFT often gives such a metal moments that the real one lacks, so this one's may not be real."]}, "run_times": {"this_property": ["HSE06 single point with band energies (12 atoms, 72 k-points, bands at 11 k-points, spin-polarised): 2.0 min on 16 vCPUs (Intel Xeon)."]}}